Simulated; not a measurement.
{"material": "amorphous AlYO₃ on GaN", "family": "amorphous insulators on GaN and silicon carbide", "design": {"channel": "GaN", "host": "Y", "guest": "Al", "share": 0.5, "nitrogen": 0}, "what": "one periodic stack of amorphous AlYO₃ and GaN(0001), with two interfaces", "formula": "Al23Ga120Y23H18N120O78", "method": "Quenched from the melt with the learned potential PET-MAD, and partly relaxed in r²SCAN with the channel's inner planes held. The barriers use this stack's line-up, HSE06 edges for the channel, and dielectric-dependent PBE0 edges for the vibrating glass. The channel is two mirrored halves, whose backs are capped with hydrogen and face each other across a gap.", "check_against_measurements": {"summary": "Barriers for holes were compared with 18 photoemission values from three groups, mostly of simple oxides on GaN. A change of insulator within one group's values was 0.63 eV off, against 1.03 eV for predicting no change, but among the metal oxides alone it was hardly better than predicting no change. Barriers for electrons failed the same check (1.6 eV off, no better than no change), and oxynitrides, the interface's own dipole and the other properties are unchecked.", "properties": {"barrier for holes": {"bar": "missed, with an error in a change of 0.63 eV, where 0.5 was allowed and predicting no change gives 1.03", "least_change_taken_as_resolved": "0.65 eV"}}, "failed": {"barrier for electrons": "an error in a change of 1.63 eV, against a bar of 0.50 and 1.60 for predicting no change"}}, "known_limit": "Against 12 measured cases on GaN and SiC, ten of this method's conduction edges were within about 0.8 eV, as often high as low. MgO's was about 3 eV too low, and that of an oxide of Al and Ti 1.5 eV too high. So a change in the barrier for electrons between insulators was no better than predicting none.", "caveats": ["By our own rule, a cell is partly crystallised if its cations' strongest Bragg peak is over half a perfect crystal's. Glassy ones have 0.15 to 0.4 of it, and some lie between.", "The hybrid's gaps of these glasses can miss those of real films by about 2 eV either way. Silica's is 9.9 eV against a measured 8.9 (Afanas'ev and Stesmans, 2000), and MgO's barriers on GaN are 2.3 eV for holes and 0.1 for electrons, against a measured 1.2 and 2.8 (Supardan and colleagues, 2019)."], "against_photoemission": "This very pair wasn't compared. In the check's Al₂O₃ on GaN, the insulator's conduction edge over the channel's valence edge is 0.13 eV above the median of 3 series of measurements (whose values span 0.8 eV), and the barrier for holes is within 0.1 eV of the median of 2 series of measurements (whose values span 0.8 eV). In the check's Al₀.₆₄Ti₀.₃₆O₁.₆₈ on GaN, the insulator's conduction edge over the channel's valence edge is 1.55 eV above one group's measured value, and the barrier for holes is 0.66 eV above one group's measured value. This design may miss by another amount.", "quench_ps": 13.8, "partly_crystallised": false, "strongest_bragg_peak_of_the_cations": 0.178, "barriers_ev": {"electrons": 1.671, "holes": 1.593}, "r2scan_gap_at_one_k_point_ev": 2.253, "largest_force_left_ev_angstrom": 0.078, "structure_from_learned_potential": {"lattice_angstrom": [[9.567, 5.524, 0.0], [-9.567, 5.524, 0.0], [0.0, 0.0, 47.018]], "sites_fractional": [["Ga", 0.0073, 0.5033, 0.5951], ["Ga", 0.1638, 0.8247, 0.5968], ["Ga", 0.0163, 0.0071, 0.5968], ["Ga", 0.1599, 0.3328, 0.5969], ["Ga", 0.3395, 0.671, 0.5984], ["Ga", 0.3326, 0.1673, 0.5963], ["Ga", 0.496, 0.4928, 0.5993], ["Ga", 0.6643, 0.8317, 0.597], ["Ga", 0.4964, 0.0072, 0.5965], ["Ga", 0.6829, 0.3442, 0.5966], ["Ga", 0.8309, 0.6804, 0.5941], ["Ga", 0.8309, 0.1614, 0.5959], ["N", 0.1746, 0.6668, 0.5822], ["N", 0.3278, 0.9976, 0.5833], ["N", 0.1722, 0.1747, 0.582], ["N", 0.3329, 0.4992, 0.585], ["N", 0.5027, 0.8406, 0.5837], ["N", 0.5068, 0.3341, 0.5844], ["N", 0.655, 0.6627, 0.583], ["N", 0.8382, 0.9964, 0.5844], ["N", 0.6685, 0.1704, 0.5831], ["N", 0.8422, 0.5138, 0.5829], ["N", 0.0055, 0.8377, 0.5821], ["N", 0.9935, 0.3301, 0.5822], ["Ga", 0.1683, 0.6671, 0.5412], ["Ga", 0.3323, 0.9994, 0.5416], ["Ga", 0.1673, 0.1678, 0.5411], ["Ga", 0.3335, 0.5, 0.5426], ["Ga", 0.4999, 0.834, 0.5419], ["Ga", 0.501, 0.3339, 0.5422], ["Ga", 0.664, 0.6656, 0.5414], ["Ga", 0.8342, 0.9991, 0.542], ["Ga", 0.6668, 0.1672, 0.5415], ["Ga", 0.8346, 0.5017, 0.5413], ["Ga", 0.0015, 0.8344, 0.5411], ["Ga", 0.9994, 0.3327, 0.5411], ["N", 0.0, 0.5, 0.5279], ["N", 0.1667, 0.8333, 0.5279], ["N", 0.0, 0.0, 0.5279], ["N", 0.1667, 0.3333, 0.5279], ["N", 0.3333, 0.6667, 0.5279], ["N", 0.3333, 0.1667, 0.5279], ["N", 0.5, 0.5, 0.5279], ["N", 0.6667, 0.8333, 0.5279], ["N", 0.5, 0.0, 0.5279], ["N", 0.6667, 0.3333, 0.5279], ["N", 0.8333, 0.6667, 0.5279], ["N", 0.8333, 0.1667, 0.5279], ["Ga", 0.0, 0.5, 0.4863], ["Ga", 0.1667, 0.8333, 0.4863], ["Ga", 0.0, 0.0, 0.4863], ["Ga", 0.1667, 0.3333, 0.4863], ["Ga", 0.3333, 0.6667, 0.4863], ["Ga", 0.3333, 0.1667, 0.4863], ["Ga", 0.5, 0.5, 0.4863], ["Ga", 0.6667, 0.8333, 0.4863], ["Ga", 0.5, 0.0, 0.4863], ["Ga", 0.6667, 0.3333, 0.4863], ["Ga", 0.8333, 0.6667, 0.4863], ["Ga", 0.8333, 0.1667, 0.4863], ["N", 0.1667, 0.6667, 0.4727], ["N", 0.3333, 1.0, 0.4727], ["N", 0.1667, 0.1667, 0.4727], ["N", 0.3333, 0.5, 0.4727], ["N", 0.5, 0.8333, 0.4727], ["N", 0.5, 0.3333, 0.4727], ["N", 0.6667, 0.6667, 0.4727], ["N", 0.8333, 1.0, 0.4727], ["N", 0.6667, 0.1667, 0.4727], ["N", 0.8333, 0.5, 0.4727], ["N", 0.0, 0.8333, 0.4727], ["N", 1.0, 0.3333, 0.4727], ["Ga", 0.1667, 0.6667, 0.431], ["Ga", 0.3333, 1.0, 0.431], ["Ga", 0.1667, 0.1667, 0.431], ["Ga", 0.3333, 0.5, 0.431], ["Ga", 0.5, 0.8333, 0.431], ["Ga", 0.5, 0.3333, 0.431], ["Ga", 0.6667, 0.6667, 0.431], ["Ga", 0.8333, 1.0, 0.431], ["Ga", 0.6667, 0.1667, 0.431], ["Ga", 0.8333, 0.5, 0.431], ["Ga", 0.0, 0.8333, 0.431], ["Ga", 1.0, 0.3333, 0.431], ["N", 0.0, 0.5, 0.4174], ["N", 0.1667, 0.8333, 0.4174], ["N", 0.0, 0.0, 0.4174], ["N", 0.1667, 0.3333, 0.4174], ["N", 0.3333, 0.6667, 0.4174], ["N", 0.3333, 0.1667, 0.4174], ["N", 0.5, 0.5, 0.4174], ["N", 0.6667, 0.8333, 0.4174], ["N", 0.5, 0.0, 0.4174], ["N", 0.6667, 0.3333, 0.4174], ["N", 0.8333, 0.6667, 0.4174], ["N", 0.8333, 0.1667, 0.4174], ["Ga", 0.0, 0.5, 0.3758], ["Ga", 0.1667, 0.8333, 0.3758], ["Ga", 0.0, 0.0, 0.3758], ["Ga", 0.1667, 0.3333, 0.3758], ["Ga", 0.3333, 0.6667, 0.3758], ["Ga", 0.3333, 0.1667, 0.3758], ["Ga", 0.5, 0.5, 0.3758], ["Ga", 0.6667, 0.8333, 0.3758], ["Ga", 0.5, 0.0, 0.3758], ["Ga", 0.6667, 0.3333, 0.3758], ["Ga", 0.8333, 0.6667, 0.3758], ["Ga", 0.8333, 0.1667, 0.3758], ["N", 0.1667, 0.6667, 0.3622], ["N", 0.3333, 1.0, 0.3622], ["N", 0.1667, 0.1667, 0.3622], ["N", 0.3333, 0.5, 0.3622], ["N", 0.5, 0.8333, 0.3622], ["N", 0.5, 0.3333, 0.3622], ["N", 0.6667, 0.6667, 0.3622], ["N", 0.8333, 1.0, 0.3622], ["N", 0.6667, 0.1667, 0.3622], ["N", 0.8333, 0.5, 0.3622], ["N", 0.0, 0.8333, 0.3622], ["N", 1.0, 0.3333, 0.3622], ["H", 0.3333, 1.0, 0.3405], ["H", 0.1667, 0.1667, 0.3405], ["H", 0.3333, 0.5, 0.3405], ["H", 0.5, 0.8333, 0.3405], ["H", 0.6667, 0.6667, 0.3405], ["H", 0.6667, 0.1667, 0.3405], ["H", 0.8333, 0.5, 0.3405], ["H", 0.0, 0.8333, 0.3405], ["H", 1.0, 0.3333, 0.3405], ["Ga", 0.0083, 0.5054, 0.9989], ["Ga", 0.1673, 0.8334, 0.0004], ["Ga", 0.9991, 0.9976, 0.9976], ["Ga", 0.1658, 0.3338, 0.9997], ["Ga", 0.3321, 0.6686, 0.0018], ["Ga", 0.3347, 0.1688, 0.0014], ["Ga", 0.4996, 0.5024, 0.0003], ["Ga", 0.6607, 0.8345, 0.9974], ["Ga", 0.5019, 0.0027, 0.0027], ["Ga", 0.67, 0.3374, 0.0002], ["Ga", 0.8345, 0.6709, 0.9992], ["Ga", 0.8356, 0.1695, 0.998], ["N", 0.1685, 0.6695, 0.0151], ["N", 0.3329, 0.001, 0.0144], ["N", 0.1644, 0.1656, 0.0127], ["N", 0.3327, 0.5006, 0.0139], ["N", 0.4991, 0.8343, 0.0143], ["N", 0.5025, 0.3376, 0.014], ["N", 0.6662, 0.6708, 0.0127], ["N", 0.832, 0.999, 0.0117], ["N", 0.671, 0.1714, 0.0138], ["N", 0.8377, 0.5037, 0.0123], ["N", 0.0006, 0.8352, 0.0134], ["N", 0.0007, 0.3347, 0.0133], ["Ga", 0.1666, 0.6668, 0.0557], ["Ga", 0.3327, 0.9996, 0.0556], ["Ga", 0.1655, 0.1661, 0.0547], ["Ga", 0.3331, 0.4997, 0.0553], ["Ga", 0.5006, 0.8331, 0.0555], ["Ga", 0.5007, 0.3342, 0.0554], ["Ga", 0.6669, 0.6679, 0.0545], ["Ga", 0.8332, 0.9998, 0.0539], ["Ga", 0.6685, 0.168, 0.0552], ["Ga", 0.8345, 0.5008, 0.0545], ["Ga", 0.0001, 0.8339, 0.0548], ["Ga", 0.9999, 0.3335, 0.0547], ["N", 0.0, 0.5, 0.0689], ["N", 0.1667, 0.8333, 0.0689], ["N", 0.0, 0.0, 0.0689], ["N", 0.1667, 0.3333, 0.0689], ["N", 0.3333, 0.6667, 0.0689], ["N", 0.3333, 0.1667, 0.0689], ["N", 0.5, 0.5, 0.0689], ["N", 0.6667, 0.8333, 0.0689], ["N", 0.5, 0.0, 0.0689], ["N", 0.6667, 0.3333, 0.0689], ["N", 0.8333, 0.6667, 0.0689], ["N", 0.8333, 0.1667, 0.0689], ["Ga", 0.0, 0.5, 0.1105], ["Ga", 0.1667, 0.8333, 0.1105], ["Ga", 0.0, 0.0, 0.1105], ["Ga", 0.1667, 0.3333, 0.1105], ["Ga", 0.3333, 0.6667, 0.1105], ["Ga", 0.3333, 0.1667, 0.1105], ["Ga", 0.5, 0.5, 0.1105], ["Ga", 0.6667, 0.8333, 0.1105], ["Ga", 0.5, 0.0, 0.1105], ["Ga", 0.6667, 0.3333, 0.1105], ["Ga", 0.8333, 0.6667, 0.1105], ["Ga", 0.8333, 0.1667, 0.1105], ["N", 0.1667, 0.6667, 0.1241], ["N", 0.3333, 1.0, 0.1241], ["N", 0.1667, 0.1667, 0.1241], ["N", 0.3333, 0.5, 0.1241], ["N", 0.5, 0.8333, 0.1241], ["N", 0.5, 0.3333, 0.1241], ["N", 0.6667, 0.6667, 0.1241], ["N", 0.8333, 1.0, 0.1241], ["N", 0.6667, 0.1667, 0.1241], ["N", 0.8333, 0.5, 0.1241], ["N", 0.0, 0.8333, 0.1241], ["N", 1.0, 0.3333, 0.1241], ["Ga", 0.1667, 0.6667, 0.1657], ["Ga", 0.3333, 1.0, 0.1657], ["Ga", 0.1667, 0.1667, 0.1657], ["Ga", 0.3333, 0.5, 0.1657], ["Ga", 0.5, 0.8333, 0.1657], ["Ga", 0.5, 0.3333, 0.1657], ["Ga", 0.6667, 0.6667, 0.1657], ["Ga", 0.8333, 1.0, 0.1657], ["Ga", 0.6667, 0.1667, 0.1657], ["Ga", 0.8333, 0.5, 0.1657], ["Ga", 0.0, 0.8333, 0.1657], ["Ga", 1.0, 0.3333, 0.1657], ["N", 0.0, 0.5, 0.1793], ["N", 0.1667, 0.8333, 0.1793], ["N", 0.0, 0.0, 0.1793], ["N", 0.1667, 0.3333, 0.1793], ["N", 0.3333, 0.6667, 0.1793], ["N", 0.3333, 0.1667, 0.1793], ["N", 0.5, 0.5, 0.1793], ["N", 0.6667, 0.8333, 0.1793], ["N", 0.5, 0.0, 0.1793], ["N", 0.6667, 0.3333, 0.1793], ["N", 0.8333, 0.6667, 0.1793], ["N", 0.8333, 0.1667, 0.1793], ["Ga", 0.0, 0.5, 0.221], ["Ga", 0.1667, 0.8333, 0.221], ["Ga", 0.0, 0.0, 0.221], ["Ga", 0.1667, 0.3333, 0.221], ["Ga", 0.3333, 0.6667, 0.221], ["Ga", 0.3333, 0.1667, 0.221], ["Ga", 0.5, 0.5, 0.221], ["Ga", 0.6667, 0.8333, 0.221], ["Ga", 0.5, 0.0, 0.221], ["Ga", 0.6667, 0.3333, 0.221], ["Ga", 0.8333, 0.6667, 0.221], ["Ga", 0.8333, 0.1667, 0.221], ["N", 0.1667, 0.6667, 0.2346], ["N", 0.3333, 1.0, 0.2346], ["N", 0.1667, 0.1667, 0.2346], ["N", 0.3333, 0.5, 0.2346], ["N", 0.5, 0.8333, 0.2346], ["N", 0.5, 0.3333, 0.2346], ["N", 0.6667, 0.6667, 0.2346], ["N", 0.8333, 1.0, 0.2346], ["N", 0.6667, 0.1667, 0.2346], ["N", 0.8333, 0.5, 0.2346], ["N", 0.0, 0.8333, 0.2346], ["N", 1.0, 0.3333, 0.2346], ["H", 0.3333, 1.0, 0.2563], ["H", 0.1667, 0.1667, 0.2563], ["H", 0.3333, 0.5, 0.2563], ["H", 0.5, 0.8333, 0.2563], ["H", 0.6667, 0.6667, 0.2563], ["H", 0.6667, 0.1667, 0.2563], ["H", 0.8333, 0.5, 0.2563], ["H", 0.0, 0.8333, 0.2563], ["H", 1.0, 0.3333, 0.2563], ["Al", 0.3383, 0.9711, 0.9028], ["O", 0.6001, 0.2492, 0.6977], ["O", 0.2596, 0.2517, 0.8911], ["O", 0.8239, 0.6328, 0.8996], ["O", 0.7156, 0.2432, 0.7675], ["Y", 0.9305, 0.5338, 0.8781], ["O", 0.3908, 0.7878, 0.7591], ["Y", 0.6382, 0.1449, 0.8826], ["O", 0.487, 0.376, 0.7954], ["O", 0.0069, 0.5356, 0.8314], ["Y", 0.0479, 0.1201, 0.8684], ["Al", 0.1923, 0.3614, 0.7646], ["O", 0.8691, 0.6831, 0.7993], ["O", 0.4848, 0.1393, 0.9139], ["Y", 0.2845, 0.3331, 0.822], ["O", 0.6334, 0.8518, 0.9585], ["Al", 0.6474, 0.1168, 0.708], ["O", 0.366, 0.6842, 0.6375], ["O", 0.997, 0.8302, 0.6791], ["O", 0.9709, 0.7423, 0.7376], ["O", 0.2195, 0.2286, 0.7777], ["O", 0.1919, 0.3479, 0.9602], ["O", 0.8204, 0.7261, 0.6317], ["O", 0.8656, 0.0087, 0.8363], ["O", 0.7956, 0.8462, 0.7023], ["O", 0.5179, 0.722, 0.7149], ["O", 0.4946, 0.0428, 0.7284], ["Al", 0.857, 0.7649, 0.8733], ["Y", 0.1927, 0.1615, 0.9327], ["Al", 0.8759, 0.6241, 0.7654], ["Y", 0.279, 0.9836, 0.831], ["O", 0.0054, 0.1755, 0.9119], ["O", 0.2007, 0.1208, 0.8366], ["Al", 0.3597, 0.4313, 0.8888], ["Y", 0.5527, 0.0114, 0.7717], ["O", 0.3326, 0.1671, 0.6893], ["Al", 0.4246, 0.162, 0.7203], ["O", 0.8243, 0.6734, 0.9602], ["O", 0.4854, 0.4644, 0.6404], ["Y", 0.5284, 0.2901, 0.6568], ["O", 0.1039, 0.3274, 0.8485], ["Al", 0.6293, 0.9899, 0.6474], ["O", 0.1618, 0.8117, 0.8012], ["Y", 0.8278, 0.9955, 0.9317], ["O", 0.4265, 0.4801, 0.8528], ["Al", 0.198, 0.6906, 0.9422], ["O", 0.8265, 0.2516, 0.7045], ["O", 0.9924, 0.7591, 0.8533], ["Y", 0.9413, 0.3157, 0.6604], ["Al", 0.8989, 0.3302, 0.7705], ["O", 0.3546, 0.1703, 0.9624], ["Y", 0.7364, 0.7964, 0.8093], ["O", 0.9382, 0.5021, 0.7617], ["Al", 0.3362, 0.5123, 0.9483], ["Y", 0.6403, 0.308, 0.811], ["O", 0.8561, 0.1792, 0.9593], ["Y", 0.7942, 0.4338, 0.718], ["O", 0.3336, 0.1665, 0.6353], ["O", 0.5133, 0.0223, 0.9635], ["O", 0.7076, 0.5262, 0.7518], ["O", 0.0031, 0.9871, 0.9577], ["Al", 0.0127, 0.6957, 0.8199], ["Y", 0.487, 0.6295, 0.6662], ["O", 0.0215, 0.5046, 0.634], ["O", 0.0627, 0.0235, 0.6355], ["Y", 0.9009, 0.6069, 0.6529], ["Al", 0.0572, 0.4098, 0.8229], ["O", 0.1102, 0.307, 0.6346], ["Al", 0.6676, 0.8827, 0.7122], ["O", 0.6431, 0.9901, 0.9108], ["O", 0.2779, 0.4874, 0.6803], ["O", 0.7669, 0.5802, 0.6915], ["O", 0.3532, 0.8382, 0.9227], ["O", 0.2928, 0.5044, 0.9126], ["Al", 0.521, 0.9002, 0.939], ["O", 0.6464, 0.3287, 0.9602], ["O", 0.1561, 0.8043, 0.962], ["Y", 0.2179, 0.2719, 0.6678], ["O", 0.9085, 0.2723, 0.805], ["Al", 0.3544, 0.19, 0.7716], ["O", 0.3968, 0.9879, 0.8675], ["O", 0.3324, 0.6629, 0.9614], ["O", 0.4643, 0.3044, 0.7435], ["O", 0.6512, 0.8444, 0.6381], ["Y", 0.6611, 0.509, 0.9355], ["Al", 0.5026, 0.1659, 0.9501], ["Y", 0.0034, 0.7981, 0.9304], ["O", 0.3566, 0.4837, 0.7497], ["O", 0.9786, 0.5126, 0.6869], ["O", 0.007, 0.1685, 0.6899], ["O", 0.6351, 0.9799, 0.6845], ["Al", 0.5313, 0.4766, 0.7625], ["O", 0.5812, 0.6646, 0.7733], ["Al", 0.4504, 0.6705, 0.7508], ["O", 0.5026, 0.028, 0.6364], ["Y", 0.9933, 0.3497, 0.9309], ["O", 0.4882, 0.5118, 0.9603], ["O", 0.9068, 0.9066, 0.8956], ["Y", 0.875, 0.9185, 0.6574], ["Y", 0.2124, 0.9585, 0.6638], ["O", 0.7465, 0.0342, 0.7334], ["O", 0.6749, 0.4183, 0.8513], ["O", 0.6763, 0.1502, 0.8355], ["Al", 0.5983, 0.5172, 0.8626], ["O", 0.7275, 0.3793, 0.6359], ["O", 0.5377, 0.4862, 0.8986], ["Y", 0.2212, 0.8315, 0.7419], ["O", 0.6884, 0.962, 0.7956], ["O", 0.7977, 0.126, 0.6361], ["Al", 0.8795, 0.7477, 0.7073], ["O", 0.7073, 0.6951, 0.8513], ["Y", 0.1977, 0.6408, 0.6683], ["Al", 0.9176, 0.1744, 0.7205], ["O", 0.1436, 0.7821, 0.6355], ["O", 0.015, 0.2889, 0.749], ["O", 0.1869, 0.9756, 0.911], ["O", 0.0779, 0.6396, 0.9124], ["O", 0.2451, 0.8205, 0.6955], ["O", 0.8379, 0.3311, 0.8975], ["O", 0.1824, 0.4428, 0.7961], ["Al", 0.7907, 0.0988, 0.8201], ["O", 0.282, 0.0466, 0.7459], ["O", 0.0546, 0.5218, 0.9612], ["O", 0.4346, 0.1124, 0.7959]]}, "structure_after_r2scan": {"lattice_angstrom": [[9.567, 5.524, 0.0], [-9.567, 5.524, 0.0], [0.0, 0.0, 47.018]], "sites_fractional": [["Ga", 0.0065, 0.5023, 0.5954], ["Ga", 0.1629, 0.8236, 0.597], ["Ga", 0.0153, 0.006, 0.5972], ["Ga", 0.1591, 0.3318, 0.5971], ["Ga", 0.3385, 0.6698, 0.5985], ["Ga", 0.3317, 0.166, 0.5965], ["Ga", 0.4954, 0.4917, 0.5996], ["Ga", 0.6633, 0.8308, 0.5972], ["Ga", 0.4958, 0.0062, 0.5966], ["Ga", 0.6819, 0.343, 0.5969], ["Ga", 0.8304, 0.6796, 0.5943], ["Ga", 0.8299, 0.1606, 0.5962], ["N", 0.1736, 0.6656, 0.5823], ["N", 0.3271, 0.9965, 0.5834], ["N", 0.1713, 0.1735, 0.5822], ["N", 0.3323, 0.4981, 0.585], ["N", 0.5019, 0.8397, 0.5837], ["N", 0.506, 0.3331, 0.5844], ["N", 0.6543, 0.662, 0.5831], ["N", 0.8375, 0.9957, 0.5845], ["N", 0.6679, 0.1696, 0.583], ["N", 0.8416, 0.513, 0.5831], ["N", 0.0051, 0.8372, 0.5822], ["N", 0.9928, 0.3293, 0.5824], ["Ga", 0.1683, 0.667, 0.5414], ["Ga", 0.3322, 0.9992, 0.5417], ["Ga", 0.1673, 0.1678, 0.5413], ["Ga", 0.3335, 0.4999, 0.5427], ["Ga", 0.4998, 0.834, 0.542], ["Ga", 0.501, 0.3339, 0.5423], ["Ga", 0.6637, 0.6656, 0.5415], ["Ga", 0.8342, 0.9991, 0.5421], ["Ga", 0.6668, 0.1671, 0.5416], ["Ga", 0.8347, 0.5018, 0.5415], ["Ga", 0.0016, 0.8345, 0.5412], ["Ga", 0.9992, 0.3326, 0.5412], ["N", 0.0, 0.5, 0.5279], ["N", 0.1667, 0.8333, 0.5279], ["N", 0.0, 0.0, 0.5279], ["N", 0.1667, 0.3333, 0.5279], ["N", 0.3333, 0.6667, 0.5279], ["N", 0.3333, 0.1667, 0.5279], ["N", 0.5, 0.5, 0.5279], ["N", 0.6667, 0.8333, 0.5279], ["N", 0.5, 0.0, 0.5279], ["N", 0.6667, 0.3333, 0.5279], ["N", 0.8333, 0.6667, 0.5279], ["N", 0.8333, 0.1667, 0.5279], ["Ga", 0.0, 0.5, 0.4863], ["Ga", 0.1667, 0.8333, 0.4863], ["Ga", 0.0, 0.0, 0.4863], ["Ga", 0.1667, 0.3333, 0.4863], ["Ga", 0.3333, 0.6667, 0.4863], ["Ga", 0.3333, 0.1667, 0.4863], ["Ga", 0.5, 0.5, 0.4863], ["Ga", 0.6667, 0.8333, 0.4863], ["Ga", 0.5, 0.0, 0.4863], ["Ga", 0.6667, 0.3333, 0.4863], ["Ga", 0.8333, 0.6667, 0.4863], ["Ga", 0.8333, 0.1667, 0.4863], ["N", 0.1667, 0.6667, 0.4727], ["N", 0.3333, 1.0, 0.4727], ["N", 0.1667, 0.1667, 0.4727], ["N", 0.3333, 0.5, 0.4727], ["N", 0.5, 0.8333, 0.4727], ["N", 0.5, 0.3333, 0.4727], ["N", 0.6667, 0.6667, 0.4727], ["N", 0.8333, 1.0, 0.4727], ["N", 0.6667, 0.1667, 0.4727], ["N", 0.8333, 0.5, 0.4727], ["N", 0.0, 0.8333, 0.4727], ["N", 1.0, 0.3333, 0.4727], ["Ga", 0.1667, 0.6667, 0.431], ["Ga", 0.3333, 1.0, 0.431], ["Ga", 0.1667, 0.1667, 0.431], ["Ga", 0.3333, 0.5, 0.431], ["Ga", 0.5, 0.8333, 0.431], ["Ga", 0.5, 0.3333, 0.431], ["Ga", 0.6667, 0.6667, 0.431], ["Ga", 0.8333, 1.0, 0.431], ["Ga", 0.6667, 0.1667, 0.431], ["Ga", 0.8333, 0.5, 0.431], ["Ga", 0.0, 0.8333, 0.431], ["Ga", 1.0, 0.3333, 0.431], ["N", 0.0, 0.5, 0.4174], ["N", 0.1667, 0.8333, 0.4174], ["N", 0.0, 0.0, 0.4174], ["N", 0.1667, 0.3333, 0.4174], ["N", 0.3333, 0.6667, 0.4174], ["N", 0.3333, 0.1667, 0.4174], ["N", 0.5, 0.5, 0.4174], ["N", 0.6667, 0.8333, 0.4174], ["N", 0.5, 0.0, 0.4174], ["N", 0.6667, 0.3333, 0.4174], ["N", 0.8333, 0.6667, 0.4174], ["N", 0.8333, 0.1667, 0.4174], ["Ga", 0.0, 0.5, 0.3758], ["Ga", 0.1667, 0.8333, 0.3758], ["Ga", 0.0, 0.0, 0.3758], ["Ga", 0.1667, 0.3333, 0.3758], ["Ga", 0.3333, 0.6667, 0.3758], ["Ga", 0.3333, 0.1667, 0.3758], ["Ga", 0.5, 0.5, 0.3758], ["Ga", 0.6667, 0.8333, 0.3758], ["Ga", 0.5, 0.0, 0.3758], ["Ga", 0.6667, 0.3333, 0.3758], ["Ga", 0.8333, 0.6667, 0.3758], ["Ga", 0.8333, 0.1667, 0.3758], ["N", 0.1667, 0.6667, 0.3622], ["N", 0.3333, 1.0, 0.3622], ["N", 0.1667, 0.1667, 0.3622], ["N", 0.3333, 0.5, 0.3622], ["N", 0.5, 0.8333, 0.3622], ["N", 0.5, 0.3333, 0.3622], ["N", 0.6667, 0.6667, 0.3622], ["N", 0.8333, 1.0, 0.3622], ["N", 0.6667, 0.1667, 0.3622], ["N", 0.8333, 0.5, 0.3622], ["N", 0.0, 0.8333, 0.3622], ["N", 1.0, 0.3333, 0.3622], ["H", 0.3333, 1.0, 0.3405], ["H", 0.1667, 0.1667, 0.3405], ["H", 0.3333, 0.5, 0.3405], ["H", 0.5, 0.8333, 0.3405], ["H", 0.6667, 0.6667, 0.3405], ["H", 0.6667, 0.1667, 0.3405], ["H", 0.8333, 0.5, 0.3405], ["H", 0.0, 0.8333, 0.3405], ["H", 1.0, 0.3333, 0.3405], ["Ga", 0.0084, 0.5041, 0.9989], ["Ga", 0.167, 0.8318, 0.0003], ["Ga", 0.9989, 0.9964, 0.9977], ["Ga", 0.1661, 0.3329, 0.9998], ["Ga", 0.3319, 0.6675, 0.0018], ["Ga", 0.3349, 0.1681, 0.0014], ["Ga", 0.5, 0.5016, 0.0003], ["Ga", 0.6607, 0.8339, 0.9975], ["Ga", 0.5017, 0.0015, 0.0027], ["Ga", 0.6698, 0.3361, 0.0003], ["Ga", 0.8343, 0.6696, 0.9991], ["Ga", 0.8359, 0.1685, 0.9981], ["N", 0.1687, 0.6684, 0.0151], ["N", 0.3329, 0.0, 0.0143], ["N", 0.1648, 0.1647, 0.0127], ["N", 0.3331, 0.5, 0.0139], ["N", 0.499, 0.8335, 0.0142], ["N", 0.5026, 0.3368, 0.014], ["N", 0.6664, 0.6702, 0.0126], ["N", 0.8321, 0.9981, 0.0118], ["N", 0.671, 0.1702, 0.0137], ["N", 0.8377, 0.5026, 0.0123], ["N", 0.0006, 0.834, 0.0133], ["N", 0.0011, 0.3337, 0.0134], ["Ga", 0.1666, 0.6667, 0.0557], ["Ga", 0.3326, 0.9994, 0.0555], ["Ga", 0.1656, 0.166, 0.0547], ["Ga", 0.3331, 0.4997, 0.0553], ["Ga", 0.5004, 0.8331, 0.0555], ["Ga", 0.5006, 0.3342, 0.0553], ["Ga", 0.6669, 0.6678, 0.0545], ["Ga", 0.8332, 0.9996, 0.0539], ["Ga", 0.6684, 0.1679, 0.0552], ["Ga", 0.8346, 0.5007, 0.0545], ["Ga", 0.0, 0.8338, 0.0547], ["Ga", 0.9999, 0.3334, 0.0547], ["N", 0.0, 0.5, 0.0689], ["N", 0.1667, 0.8333, 0.0689], ["N", 0.0, 0.0, 0.0689], ["N", 0.1667, 0.3333, 0.0689], ["N", 0.3333, 0.6667, 0.0689], ["N", 0.3333, 0.1667, 0.0689], ["N", 0.5, 0.5, 0.0689], ["N", 0.6667, 0.8333, 0.0689], ["N", 0.5, 0.0, 0.0689], ["N", 0.6667, 0.3333, 0.0689], ["N", 0.8333, 0.6667, 0.0689], ["N", 0.8333, 0.1667, 0.0689], ["Ga", 0.0, 0.5, 0.1105], ["Ga", 0.1667, 0.8333, 0.1105], ["Ga", 0.0, 0.0, 0.1105], ["Ga", 0.1667, 0.3333, 0.1105], ["Ga", 0.3333, 0.6667, 0.1105], ["Ga", 0.3333, 0.1667, 0.1105], ["Ga", 0.5, 0.5, 0.1105], ["Ga", 0.6667, 0.8333, 0.1105], ["Ga", 0.5, 0.0, 0.1105], ["Ga", 0.6667, 0.3333, 0.1105], ["Ga", 0.8333, 0.6667, 0.1105], ["Ga", 0.8333, 0.1667, 0.1105], ["N", 0.1667, 0.6667, 0.1241], ["N", 0.3333, 1.0, 0.1241], ["N", 0.1667, 0.1667, 0.1241], ["N", 0.3333, 0.5, 0.1241], ["N", 0.5, 0.8333, 0.1241], ["N", 0.5, 0.3333, 0.1241], ["N", 0.6667, 0.6667, 0.1241], ["N", 0.8333, 1.0, 0.1241], ["N", 0.6667, 0.1667, 0.1241], ["N", 0.8333, 0.5, 0.1241], ["N", 0.0, 0.8333, 0.1241], ["N", 1.0, 0.3333, 0.1241], ["Ga", 0.1667, 0.6667, 0.1657], ["Ga", 0.3333, 1.0, 0.1657], ["Ga", 0.1667, 0.1667, 0.1657], ["Ga", 0.3333, 0.5, 0.1657], ["Ga", 0.5, 0.8333, 0.1657], ["Ga", 0.5, 0.3333, 0.1657], ["Ga", 0.6667, 0.6667, 0.1657], ["Ga", 0.8333, 1.0, 0.1657], ["Ga", 0.6667, 0.1667, 0.1657], ["Ga", 0.8333, 0.5, 0.1657], ["Ga", 0.0, 0.8333, 0.1657], ["Ga", 1.0, 0.3333, 0.1657], ["N", 0.0, 0.5, 0.1793], ["N", 0.1667, 0.8333, 0.1793], ["N", 0.0, 0.0, 0.1793], ["N", 0.1667, 0.3333, 0.1793], ["N", 0.3333, 0.6667, 0.1793], ["N", 0.3333, 0.1667, 0.1793], ["N", 0.5, 0.5, 0.1793], ["N", 0.6667, 0.8333, 0.1793], ["N", 0.5, 0.0, 0.1793], ["N", 0.6667, 0.3333, 0.1793], ["N", 0.8333, 0.6667, 0.1793], ["N", 0.8333, 0.1667, 0.1793], ["Ga", 0.0, 0.5, 0.221], ["Ga", 0.1667, 0.8333, 0.221], ["Ga", 0.0, 0.0, 0.221], ["Ga", 0.1667, 0.3333, 0.221], ["Ga", 0.3333, 0.6667, 0.221], ["Ga", 0.3333, 0.1667, 0.221], ["Ga", 0.5, 0.5, 0.221], ["Ga", 0.6667, 0.8333, 0.221], ["Ga", 0.5, 0.0, 0.221], ["Ga", 0.6667, 0.3333, 0.221], ["Ga", 0.8333, 0.6667, 0.221], ["Ga", 0.8333, 0.1667, 0.221], ["N", 0.1667, 0.6667, 0.2346], ["N", 0.3333, 1.0, 0.2346], ["N", 0.1667, 0.1667, 0.2346], ["N", 0.3333, 0.5, 0.2346], ["N", 0.5, 0.8333, 0.2346], ["N", 0.5, 0.3333, 0.2346], ["N", 0.6667, 0.6667, 0.2346], ["N", 0.8333, 1.0, 0.2346], ["N", 0.6667, 0.1667, 0.2346], ["N", 0.8333, 0.5, 0.2346], ["N", 0.0, 0.8333, 0.2346], ["N", 1.0, 0.3333, 0.2346], ["H", 0.3333, 1.0, 0.2563], ["H", 0.1667, 0.1667, 0.2563], ["H", 0.3333, 0.5, 0.2563], ["H", 0.5, 0.8333, 0.2563], ["H", 0.6667, 0.6667, 0.2563], ["H", 0.6667, 0.1667, 0.2563], ["H", 0.8333, 0.5, 0.2563], ["H", 0.0, 0.8333, 0.2563], ["H", 1.0, 0.3333, 0.2563], ["Al", 0.337, 0.9683, 0.9028], ["O", 0.5976, 0.246, 0.6981], ["O", 0.2584, 0.2494, 0.891], ["O", 0.8245, 0.631, 0.8993], ["O", 0.7131, 0.2393, 0.7673], ["Y", 0.9295, 0.5308, 0.8779], ["O", 0.3883, 0.7837, 0.7594], ["Y", 0.636, 0.1415, 0.8822], ["O", 0.4832, 0.3717, 0.7956], ["O", 0.0053, 0.5331, 0.8314], ["Y", 0.0463, 0.1165, 0.8685], ["Al", 0.1893, 0.3579, 0.7647], ["O", 0.8661, 0.679, 0.7995], ["O", 0.484, 0.1366, 0.9138], ["Y", 0.2805, 0.3291, 0.8222], ["O", 0.633, 0.8506, 0.9586], ["Al", 0.6451, 0.1137, 0.7085], ["O", 0.3622, 0.6807, 0.6376], ["O", 0.9929, 0.8262, 0.6793], ["O", 0.9671, 0.7388, 0.7379], ["O", 0.2154, 0.2246, 0.7778], ["O", 0.1923, 0.3452, 0.9603], ["O", 0.8199, 0.724, 0.6318], ["O", 0.8616, 0.006, 0.8368], ["O", 0.7918, 0.8427, 0.7024], ["O", 0.5141, 0.7179, 0.7149], ["O", 0.4918, 0.0393, 0.7287], ["Al", 0.8569, 0.7627, 0.8731], ["Y", 0.1908, 0.1585, 0.9326], ["Al", 0.8727, 0.6201, 0.7657], ["Y", 0.2752, 0.9788, 0.831], ["O", 0.0041, 0.1729, 0.9119], ["O", 0.1984, 0.1167, 0.8367], ["Al", 0.3604, 0.4288, 0.8888], ["Y", 0.549, 0.0077, 0.7722], ["O", 0.3303, 0.1636, 0.6896], ["Al", 0.4217, 0.1579, 0.7207], ["O", 0.8235, 0.6699, 0.9601], ["O", 0.4848, 0.4636, 0.6406], ["Y", 0.5253, 0.2861, 0.6571], ["O", 0.1006, 0.3239, 0.8484], ["Al", 0.6288, 0.9895, 0.6476], ["O", 0.159, 0.8076, 0.8007], ["Y", 0.8265, 0.9927, 0.9314], ["O", 0.4248, 0.4759, 0.8527], ["Al", 0.1968, 0.6871, 0.9421], ["O", 0.8246, 0.2486, 0.7048], ["O", 0.9929, 0.7582, 0.853], ["Y", 0.9414, 0.3142, 0.661], ["Al", 0.8961, 0.3262, 0.7705], ["O", 0.3536, 0.1678, 0.9623], ["Y", 0.7342, 0.7939, 0.8093], ["O", 0.9349, 0.498, 0.7619], ["Al", 0.3361, 0.5095, 0.9483], ["Y", 0.6378, 0.305, 0.8107], ["O", 0.8566, 0.1765, 0.9594], ["Y", 0.7917, 0.4309, 0.7184], ["O", 0.3312, 0.164, 0.6354], ["O", 0.5117, 0.0198, 0.9635], ["O", 0.7046, 0.5218, 0.7521], ["O", 0.0021, 0.9846, 0.9578], ["Al", 0.0106, 0.6924, 0.8197], ["Y", 0.4823, 0.6261, 0.6663], ["O", 0.0185, 0.5024, 0.6343], ["O", 0.0594, 0.0211, 0.636], ["Y", 0.8973, 0.6036, 0.6535], ["Al", 0.0553, 0.4072, 0.8228], ["O", 0.1087, 0.3049, 0.6347], ["Al", 0.6635, 0.879, 0.7122], ["O", 0.6422, 0.9887, 0.9109], ["O", 0.2736, 0.4839, 0.6803], ["O", 0.7643, 0.577, 0.6918], ["O", 0.3521, 0.8355, 0.9227], ["O", 0.2947, 0.5023, 0.9127], ["Al", 0.5203, 0.8983, 0.9389], ["O", 0.6454, 0.3263, 0.9603], ["O", 0.1546, 0.8003, 0.962], ["Y", 0.2145, 0.2676, 0.668], ["O", 0.9063, 0.2691, 0.805], ["Al", 0.3519, 0.1877, 0.772], ["O", 0.3945, 0.985, 0.8675], ["O", 0.3311, 0.6596, 0.9615], ["O", 0.4619, 0.3009, 0.7437], ["O", 0.6494, 0.8433, 0.638], ["Y", 0.6609, 0.5063, 0.9353], ["Al", 0.5017, 0.1637, 0.9499], ["Y", 0.0026, 0.7952, 0.9303], ["O", 0.354, 0.48, 0.7499], ["O", 0.9767, 0.51, 0.6872], ["O", 0.0037, 0.1646, 0.6899], ["O", 0.6327, 0.9779, 0.6846], ["Al", 0.5285, 0.473, 0.7627], ["O", 0.5791, 0.6612, 0.7735], ["Al", 0.4481, 0.6665, 0.7509], ["O", 0.5027, 0.0284, 0.6363], ["Y", 0.9903, 0.3461, 0.9306], ["O", 0.4886, 0.5091, 0.9603], ["O", 0.906, 0.9036, 0.8956], ["Y", 0.8711, 0.9144, 0.6577], ["Y", 0.2085, 0.9555, 0.6643], ["O", 0.7429, 0.0306, 0.7334], ["O", 0.6728, 0.4149, 0.8508], ["O", 0.673, 0.1461, 0.835], ["Al", 0.5969, 0.5142, 0.8623], ["O", 0.7234, 0.3767, 0.636], ["O", 0.5381, 0.4835, 0.8983], ["Y", 0.2186, 0.8286, 0.7425], ["O", 0.688, 0.9597, 0.7952], ["O", 0.7968, 0.1257, 0.6362], ["Al", 0.8759, 0.7444, 0.7076], ["O", 0.7066, 0.6922, 0.8512], ["Y", 0.195, 0.6396, 0.6687], ["Al", 0.9142, 0.17, 0.7207], ["O", 0.1421, 0.7811, 0.6357], ["O", 0.0119, 0.2852, 0.749], ["O", 0.1861, 0.9731, 0.911], ["O", 0.0762, 0.6355, 0.9123], ["O", 0.2405, 0.8181, 0.6958], ["O", 0.8348, 0.3284, 0.8974], ["O", 0.1801, 0.4404, 0.796], ["Al", 0.7884, 0.0958, 0.8199], ["O", 0.2791, 0.0437, 0.7463], ["O", 0.0542, 0.5178, 0.9612], ["O", 0.4314, 0.1092, 0.7962]]}, "definitions": "The barrier for holes is the channel's valence edge less the insulator's, and that for electrons is the insulator's conduction edge less the channel's. By our own rule, the glass's valence edge passes over one filled level for every 20 anions, which in oxides usually puts it 0.2 to 0.7 eV under the highest, and with nitrogen can put it further. Its conduction edge passes over up to as many empty levels that are spread over fewer than ten atoms.", "run_times": ["r²SCAN and HSE06 on the channel's crystal (4 atoms): 11 s on 16 vCPUs (Intel Xeon).", "melt, quench and vibrations of the glass with PET-MAD, 6 runs (110 atoms): 1,494 to 2,301 s each on 4 vCPUs (AMD EPYC).", "r²SCAN relaxation of the glass in the DFT code, 6 runs (110 atoms): 90 to 662 s each on 16 vCPUs (AMD EPYC, Intel Xeon).", "levels of the glass in the DFT code, once with HSE06 and twice with dielectric-dependent PBE0, 6 runs (110 atoms): 173 to 328 s each on 16 vCPUs (AMD EPYC, Intel Xeon).", "melt and quench of the insulator on the channel with PET-MAD, 10 runs (292 atoms): 1,172 to 1,667 s each on 16 vCPUs (AMD EPYC).", "r²SCAN relaxation of the stack in the DFT code, 10 runs (382 atoms): 294 to 657 s each on 16 vCPUs (AMD EPYC, Intel Xeon)."]}